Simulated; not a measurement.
{"material": "amorphous Ge₀.₉Sm₀.₁O₁.₉₅ on GaN", "family": "amorphous insulators on GaN and silicon carbide", "design": {"channel": "GaN", "host": "Ge", "guest": "Sm", "share": 0.1, "nitrogen": 0}, "what": "one periodic stack of amorphous Ge₀.₉Sm₀.₁O₁.₉₅ and GaN(0001), with two interfaces", "formula": "Ga120Sm4Ge36H18N120O87", "method": "Quenched from the melt with the learned potential PET-MAD, and partly relaxed in r²SCAN (our DFT code) with the channel's inner planes held. The barriers use this stack's line-up, HSE06 edges for the channel, and dielectric-dependent PBE0 edges for the vibrating glass. The channel is two mirrored halves, whose backs are capped with hydrogen and face each other across a gap.", "check_against_measurements": {"summary": "Barriers for holes were compared with 18 photoemission values from three groups, mostly of simple oxides on GaN. A change of insulator within one group's values was 0.63 eV off, against 1.03 eV for predicting no change, but among the metal oxides alone it was hardly better than predicting no change. Barriers for electrons failed the same check (1.6 eV off, no better than no change), and oxynitrides, the interface's own dipole and the other properties are unchecked.", "properties": {"barrier for holes": {"bar": "missed, with an error in a change of 0.63 eV, where 0.5 was allowed and predicting no change gives 1.03", "least_change_taken_as_resolved": "0.65 eV"}}, "failed": {"barrier for electrons": "an error in a change of 1.63 eV, against a bar of 0.50 and 1.60 for predicting no change"}}, "known_limit": "Against 12 measured cases on GaN and SiC, ten of this method's conduction edges were within about 0.8 eV, as often high as low. MgO's was about 3 eV too low, and that of an oxide of Al and Ti 1.5 eV too high. So a change in the barrier for electrons between insulators was no better than predicting none. Where our DFT code holds a lanthanide's 4f shell in the core, it uses pslibrary's PAW files with an added f projector. That projector was set by agreement with VASP, so a repeat in VASP isn't wholly independent.", "caveats": ["The learned potential treated Sm as Y. DFT has Sm with its 4f shell in the core, so the edges leave out any 4f levels.", "By our own rule, a cell is partly crystallised if its cations' strongest Bragg peak is over half a perfect crystal's. Glassy ones have 0.15 to 0.4 of it, and some lie between.", "The hybrid's gaps of these glasses can miss those of real films by about 2 eV either way. Silica's is 9.9 eV against a measured 8.9 (Afanas'ev and Stesmans, 2000), and MgO's barriers on GaN are 2.3 eV for holes and 0.1 for electrons, against a measured 1.2 and 2.8 (Supardan and colleagues, 2019)."], "quench_ps": 14.1, "partly_crystallised": false, "strongest_bragg_peak_of_the_cations": 0.203, "barriers_ev": {"electrons": 1.005, "holes": 2.129}, "r2scan_gap_at_one_k_point_ev": 2.342, "largest_force_left_ev_angstrom": 0.019, "structure_from_learned_potential": {"lattice_angstrom": [[9.567, 5.524, 0.0], [-9.567, 5.524, 0.0], [0.0, 0.0, 48.434]], "sites_fractional": [["Ga", 0.0055, 0.5063, 0.5787], ["Ga", 0.1766, 0.8423, 0.5807], ["Ga", 0.0057, 0.0042, 0.5803], ["Ga", 0.159, 0.3299, 0.5811], ["Ga", 0.341, 0.672, 0.578], ["Ga", 0.3437, 0.1826, 0.5801], ["Ga", 0.5062, 0.5086, 0.5783], ["Ga", 0.6733, 0.8398, 0.5774], ["Ga", 0.5043, 0.006, 0.5777], ["Ga", 0.675, 0.3434, 0.5783], ["Ga", 0.8379, 0.671, 0.5799], ["Ga", 0.8339, 0.1712, 0.5769], ["N", 0.1747, 0.6749, 0.5667], ["N", 0.339, 0.0116, 0.5665], ["N", 0.1714, 0.1711, 0.5667], ["N", 0.3307, 0.4984, 0.5674], ["N", 0.505, 0.8389, 0.5646], ["N", 0.5074, 0.3433, 0.5655], ["N", 0.6727, 0.6726, 0.5652], ["N", 0.8411, 0.0054, 0.5655], ["N", 0.6685, 0.1731, 0.5653], ["N", 0.8408, 0.5079, 0.5651], ["N", 0.0074, 0.8387, 0.5675], ["N", 0.0004, 0.3383, 0.5652], ["Ga", 0.1675, 0.6681, 0.526], ["Ga", 0.3336, 0.0017, 0.5261], ["Ga", 0.1673, 0.1673, 0.5263], ["Ga", 0.3323, 0.4989, 0.5262], ["Ga", 0.5007, 0.834, 0.525], ["Ga", 0.5006, 0.3341, 0.5256], ["Ga", 0.6678, 0.6671, 0.5254], ["Ga", 0.8349, 0.0004, 0.5254], ["Ga", 0.6667, 0.1676, 0.5253], ["Ga", 0.8343, 0.5012, 0.5255], ["Ga", 0.001, 0.834, 0.5265], ["Ga", 0.0006, 0.3344, 0.5254], ["N", 0.0, 0.5, 0.5125], ["N", 0.1667, 0.8333, 0.5125], ["N", 0.0, 0.0, 0.5125], ["N", 0.1667, 0.3333, 0.5125], ["N", 0.3333, 0.6667, 0.5125], ["N", 0.3333, 0.1667, 0.5125], ["N", 0.5, 0.5, 0.5125], ["N", 0.6667, 0.8333, 0.5125], ["N", 0.5, 0.0, 0.5125], ["N", 0.6667, 0.3333, 0.5125], ["N", 0.8333, 0.6667, 0.5125], ["N", 0.8333, 0.1667, 0.5125], ["Ga", 0.0, 0.5, 0.472], ["Ga", 0.1667, 0.8333, 0.472], ["Ga", 0.0, 0.0, 0.472], ["Ga", 0.1667, 0.3333, 0.472], ["Ga", 0.3333, 0.6667, 0.472], ["Ga", 0.3333, 0.1667, 0.472], ["Ga", 0.5, 0.5, 0.472], ["Ga", 0.6667, 0.8333, 0.472], ["Ga", 0.5, 0.0, 0.472], ["Ga", 0.6667, 0.3333, 0.472], ["Ga", 0.8333, 0.6667, 0.472], ["Ga", 0.8333, 0.1667, 0.472], ["N", 0.1667, 0.6667, 0.4588], ["N", 0.3333, 1.0, 0.4588], ["N", 0.1667, 0.1667, 0.4588], ["N", 0.3333, 0.5, 0.4588], ["N", 0.5, 0.8333, 0.4588], ["N", 0.5, 0.3333, 0.4588], ["N", 0.6667, 0.6667, 0.4588], ["N", 0.8333, 1.0, 0.4588], ["N", 0.6667, 0.1667, 0.4588], ["N", 0.8333, 0.5, 0.4588], ["N", 0.0, 0.8333, 0.4588], ["N", 1.0, 0.3333, 0.4588], ["Ga", 0.1667, 0.6667, 0.4184], ["Ga", 0.3333, 1.0, 0.4184], ["Ga", 0.1667, 0.1667, 0.4184], ["Ga", 0.3333, 0.5, 0.4184], ["Ga", 0.5, 0.8333, 0.4184], ["Ga", 0.5, 0.3333, 0.4184], ["Ga", 0.6667, 0.6667, 0.4184], ["Ga", 0.8333, 1.0, 0.4184], ["Ga", 0.6667, 0.1667, 0.4184], ["Ga", 0.8333, 0.5, 0.4184], ["Ga", 0.0, 0.8333, 0.4184], ["Ga", 1.0, 0.3333, 0.4184], ["N", 0.0, 0.5, 0.4052], ["N", 0.1667, 0.8333, 0.4052], ["N", 0.0, 0.0, 0.4052], ["N", 0.1667, 0.3333, 0.4052], ["N", 0.3333, 0.6667, 0.4052], ["N", 0.3333, 0.1667, 0.4052], ["N", 0.5, 0.5, 0.4052], ["N", 0.6667, 0.8333, 0.4052], ["N", 0.5, 0.0, 0.4052], ["N", 0.6667, 0.3333, 0.4052], ["N", 0.8333, 0.6667, 0.4052], ["N", 0.8333, 0.1667, 0.4052], ["Ga", 0.0, 0.5, 0.3648], ["Ga", 0.1667, 0.8333, 0.3648], ["Ga", 0.0, 0.0, 0.3648], ["Ga", 0.1667, 0.3333, 0.3648], ["Ga", 0.3333, 0.6667, 0.3648], ["Ga", 0.3333, 0.1667, 0.3648], ["Ga", 0.5, 0.5, 0.3648], ["Ga", 0.6667, 0.8333, 0.3648], ["Ga", 0.5, 0.0, 0.3648], ["Ga", 0.6667, 0.3333, 0.3648], ["Ga", 0.8333, 0.6667, 0.3648], ["Ga", 0.8333, 0.1667, 0.3648], ["N", 0.1667, 0.6667, 0.3516], ["N", 0.3333, 1.0, 0.3516], ["N", 0.1667, 0.1667, 0.3516], ["N", 0.3333, 0.5, 0.3516], ["N", 0.5, 0.8333, 0.3516], ["N", 0.5, 0.3333, 0.3516], ["N", 0.6667, 0.6667, 0.3516], ["N", 0.8333, 1.0, 0.3516], ["N", 0.6667, 0.1667, 0.3516], ["N", 0.8333, 0.5, 0.3516], ["N", 0.0, 0.8333, 0.3516], ["N", 1.0, 0.3333, 0.3516], ["H", 0.3333, 1.0, 0.3305], ["H", 0.1667, 0.1667, 0.3305], ["H", 0.3333, 0.5, 0.3305], ["H", 0.5, 0.8333, 0.3305], ["H", 0.6667, 0.6667, 0.3305], ["H", 0.6667, 0.1667, 0.3305], ["H", 0.8333, 0.5, 0.3305], ["H", 0.0, 0.8333, 0.3305], ["H", 1.0, 0.3333, 0.3305], ["Ga", 0.0012, 0.4978, 0.9989], ["Ga", 0.1635, 0.8331, 0.9983], ["Ga", 0.0005, 0.0001, 0.0005], ["Ga", 0.1668, 0.337, 0.9995], ["Ga", 0.3345, 0.6658, 0.0004], ["Ga", 0.3356, 0.1698, 0.9979], ["Ga", 0.4992, 0.4986, 0.002], ["Ga", 0.6669, 0.8324, 0.9997], ["Ga", 0.4953, 0.9949, 0.001], ["Ga", 0.6688, 0.3274, 0.0014], ["Ga", 0.833, 0.6661, 0.003], ["Ga", 0.8351, 0.162, 0.0017], ["N", 0.1664, 0.6668, 0.0121], ["N", 0.3299, 0.0004, 0.0122], ["N", 0.1681, 0.1691, 0.0121], ["N", 0.3336, 0.4992, 0.0143], ["N", 0.5008, 0.8327, 0.0139], ["N", 0.5038, 0.3329, 0.0131], ["N", 0.6654, 0.6654, 0.0141], ["N", 0.8327, 0.9962, 0.0137], ["N", 0.6667, 0.1612, 0.014], ["N", 0.8342, 0.4972, 0.0131], ["N", 0.0004, 0.8339, 0.0144], ["N", 0.9975, 0.3312, 0.0135], ["Ga", 0.1667, 0.6671, 0.0528], ["Ga", 0.3323, 0.0001, 0.0528], ["Ga", 0.1673, 0.1674, 0.0528], ["Ga", 0.333, 0.4999, 0.0539], ["Ga", 0.5003, 0.8332, 0.0537], ["Ga", 0.5001, 0.3328, 0.0535], ["Ga", 0.6663, 0.6669, 0.054], ["Ga", 0.8332, 0.9989, 0.0538], ["Ga", 0.6666, 0.1656, 0.054], ["Ga", 0.8339, 0.4993, 0.0536], ["Ga", 0.001, 0.8341, 0.0539], ["Ga", 0.0001, 0.3334, 0.0536], ["N", 0.0, 0.5, 0.0668], ["N", 0.1667, 0.8333, 0.0668], ["N", 0.0, 0.0, 0.0668], ["N", 0.1667, 0.3333, 0.0668], ["N", 0.3333, 0.6667, 0.0668], ["N", 0.3333, 0.1667, 0.0668], ["N", 0.5, 0.5, 0.0668], ["N", 0.6667, 0.8333, 0.0668], ["N", 0.5, 0.0, 0.0668], ["N", 0.6667, 0.3333, 0.0668], ["N", 0.8333, 0.6667, 0.0668], ["N", 0.8333, 0.1667, 0.0668], ["Ga", 0.0, 0.5, 0.1072], ["Ga", 0.1667, 0.8333, 0.1072], ["Ga", 0.0, 0.0, 0.1072], ["Ga", 0.1667, 0.3333, 0.1072], ["Ga", 0.3333, 0.6667, 0.1072], ["Ga", 0.3333, 0.1667, 0.1072], ["Ga", 0.5, 0.5, 0.1072], ["Ga", 0.6667, 0.8333, 0.1072], ["Ga", 0.5, 0.0, 0.1072], ["Ga", 0.6667, 0.3333, 0.1072], ["Ga", 0.8333, 0.6667, 0.1072], ["Ga", 0.8333, 0.1667, 0.1072], ["N", 0.1667, 0.6667, 0.1205], ["N", 0.3333, 1.0, 0.1205], ["N", 0.1667, 0.1667, 0.1205], ["N", 0.3333, 0.5, 0.1205], ["N", 0.5, 0.8333, 0.1205], ["N", 0.5, 0.3333, 0.1205], ["N", 0.6667, 0.6667, 0.1205], ["N", 0.8333, 1.0, 0.1205], ["N", 0.6667, 0.1667, 0.1205], ["N", 0.8333, 0.5, 0.1205], ["N", 0.0, 0.8333, 0.1205], ["N", 1.0, 0.3333, 0.1205], ["Ga", 0.1667, 0.6667, 0.1609], ["Ga", 0.3333, 1.0, 0.1609], ["Ga", 0.1667, 0.1667, 0.1609], ["Ga", 0.3333, 0.5, 0.1609], ["Ga", 0.5, 0.8333, 0.1609], ["Ga", 0.5, 0.3333, 0.1609], ["Ga", 0.6667, 0.6667, 0.1609], ["Ga", 0.8333, 1.0, 0.1609], ["Ga", 0.6667, 0.1667, 0.1609], ["Ga", 0.8333, 0.5, 0.1609], ["Ga", 0.0, 0.8333, 0.1609], ["Ga", 1.0, 0.3333, 0.1609], ["N", 0.0, 0.5, 0.1741], ["N", 0.1667, 0.8333, 0.1741], ["N", 0.0, 0.0, 0.1741], ["N", 0.1667, 0.3333, 0.1741], ["N", 0.3333, 0.6667, 0.1741], ["N", 0.3333, 0.1667, 0.1741], ["N", 0.5, 0.5, 0.1741], ["N", 0.6667, 0.8333, 0.1741], ["N", 0.5, 0.0, 0.1741], ["N", 0.6667, 0.3333, 0.1741], ["N", 0.8333, 0.6667, 0.1741], ["N", 0.8333, 0.1667, 0.1741], ["Ga", 0.0, 0.5, 0.2145], ["Ga", 0.1667, 0.8333, 0.2145], ["Ga", 0.0, 0.0, 0.2145], ["Ga", 0.1667, 0.3333, 0.2145], ["Ga", 0.3333, 0.6667, 0.2145], ["Ga", 0.3333, 0.1667, 0.2145], ["Ga", 0.5, 0.5, 0.2145], ["Ga", 0.6667, 0.8333, 0.2145], ["Ga", 0.5, 0.0, 0.2145], ["Ga", 0.6667, 0.3333, 0.2145], ["Ga", 0.8333, 0.6667, 0.2145], ["Ga", 0.8333, 0.1667, 0.2145], ["N", 0.1667, 0.6667, 0.2277], ["N", 0.3333, 1.0, 0.2277], ["N", 0.1667, 0.1667, 0.2277], ["N", 0.3333, 0.5, 0.2277], ["N", 0.5, 0.8333, 0.2277], ["N", 0.5, 0.3333, 0.2277], ["N", 0.6667, 0.6667, 0.2277], ["N", 0.8333, 1.0, 0.2277], ["N", 0.6667, 0.1667, 0.2277], ["N", 0.8333, 0.5, 0.2277], ["N", 0.0, 0.8333, 0.2277], ["N", 1.0, 0.3333, 0.2277], ["H", 0.3333, 1.0, 0.2488], ["H", 0.1667, 0.1667, 0.2488], ["H", 0.3333, 0.5, 0.2488], ["H", 0.5, 0.8333, 0.2488], ["H", 0.6667, 0.6667, 0.2488], ["H", 0.6667, 0.1667, 0.2488], ["H", 0.8333, 0.5, 0.2488], ["H", 0.0, 0.8333, 0.2488], ["H", 1.0, 0.3333, 0.2488], ["Ge", 0.8938, 0.8691, 0.8897], ["Ge", 0.8952, 0.3947, 0.8263], ["O", 0.0826, 0.9611, 0.6864], ["O", 0.0521, 0.2218, 0.7341], ["O", 0.3713, 0.4688, 0.8115], ["O", 0.764, 0.1179, 0.7169], ["O", 0.2927, 0.2283, 0.8415], ["O", 0.2641, 0.4244, 0.7022], ["O", 0.6549, 0.8089, 0.9618], ["O", 0.9081, 0.179, 0.7807], ["Ge", 0.4363, 0.3519, 0.9397], ["Ge", 0.8594, 0.1196, 0.9254], ["O", 0.8128, 0.2158, 0.8308], ["Ge", 0.9819, 0.8341, 0.9508], ["O", 0.3511, 0.9532, 0.6648], ["O", 0.4837, 0.072, 0.7089], ["Ge", 0.653, 0.1393, 0.9504], ["O", 0.5007, 0.008, 0.9631], ["O", 0.3596, 0.2272, 0.6181], ["O", 0.0259, 0.9144, 0.8648], ["O", 0.6781, 0.3638, 0.6157], ["Ge", 0.425, 0.6434, 0.8038], ["O", 0.977, 0.9794, 0.9627], ["O", 0.1853, 0.0175, 0.7989], ["O", 0.927, 0.7019, 0.7149], ["O", 0.6359, 0.471, 0.6588], ["O", 0.0093, 0.4716, 0.7977], ["Ge", 0.1966, 0.9262, 0.7702], ["O", 0.2957, 0.9776, 0.8481], ["O", 0.8442, 0.6721, 0.9649], ["O", 0.4931, 0.6427, 0.914], ["Ge", 0.5237, 0.0951, 0.7818], ["O", 0.9979, 0.5175, 0.616], ["O", 0.42, 0.2295, 0.6683], ["O", 0.8973, 0.3795, 0.7405], ["O", 0.81, 0.137, 0.6146], ["O", 0.54, 0.7497, 0.8296], ["Ge", 0.1299, 0.84, 0.8555], ["O", 0.4473, 0.7933, 0.7081], ["O", 0.9209, 0.7754, 0.9165], ["O", 0.0081, 0.4645, 0.8543], ["Ge", 0.7822, 0.5142, 0.6354], ["O", 0.5598, 0.4581, 0.8541], ["O", 0.0169, 0.0192, 0.6192], ["O", 0.7457, 0.843, 0.7039], ["O", 0.8424, 0.6699, 0.6175], ["Ge", 0.0852, 0.4293, 0.9396], ["O", 0.8213, 0.0474, 0.6578], ["O", 0.7364, 0.7968, 0.8714], ["Ge", 0.7825, 0.0896, 0.806], ["O", 0.1182, 0.9632, 0.7429], ["O", 0.6715, 0.8395, 0.6153], ["O", 0.0025, 0.277, 0.9189], ["Ge", 0.3522, 0.8401, 0.6366], ["O", 0.6569, 0.1689, 0.6585], ["O", 0.8415, 0.5899, 0.8714], ["O", 0.525, 0.8661, 0.6542], ["O", 0.9389, 0.4788, 0.91], ["Ge", 0.5496, 0.1931, 0.6812], ["Ge", 0.4998, 0.6725, 0.9494], ["Ge", 0.7306, 0.2426, 0.7296], ["O", 0.3141, 0.3461, 0.9161], ["O", 0.1708, 0.4514, 0.7595], ["Ge", 0.1889, 0.3644, 0.6699], ["O", 0.1322, 0.7348, 0.8822], ["O", 0.8891, 0.003, 0.9078], ["O", 0.493, 0.5091, 0.9628], ["Ge", 0.9928, 0.3191, 0.7582], ["O", 0.214, 0.812, 0.7139], ["O", 0.3722, 0.9732, 0.765], ["Ge", 0.3903, 0.41, 0.8439], ["O", 0.1349, 0.8385, 0.9609], ["O", 0.0654, 0.7192, 0.8277], ["O", 0.0916, 0.2957, 0.6167], ["O", 0.693, 0.3059, 0.9631], ["O", 0.9895, 0.4855, 0.9606], ["O", 0.7621, 0.4332, 0.8219], ["Ge", 0.3761, 0.8968, 0.6987], ["Ge", 0.9662, 0.1394, 0.6333], ["O", 0.085, 0.1794, 0.6655], ["O", 0.3616, 0.2076, 0.961], ["Ge", 0.127, 0.6555, 0.8007], ["Ge", 0.6636, 0.0337, 0.6396], ["Ge", 0.0798, 0.854, 0.7132], ["O", 0.6703, 0.5216, 0.7508], ["O", 0.5079, 0.9947, 0.6159], ["Ge", 0.4645, 0.3766, 0.6416], ["O", 0.5068, 0.6635, 0.7716], ["O", 0.8194, 0.9689, 0.8209], ["Ge", 0.3166, 0.1051, 0.8239], ["O", 0.6754, 0.3263, 0.7043], ["O", 0.2988, 0.6936, 0.8048], ["Sm", 0.2056, 0.0396, 0.6488], ["O", 0.3748, 0.6959, 0.6166], ["O", 0.5234, 0.5393, 0.6166], ["O", 0.6365, 0.2252, 0.7598], ["O", 0.5505, 0.6577, 0.6661], ["Ge", 0.0568, 0.5491, 0.6499], ["O", 0.1096, 0.7429, 0.7726], ["O", 0.9018, 0.5425, 0.6628], ["O", 0.2206, 0.6914, 0.6572], ["Ge", 0.988, 0.5653, 0.8795], ["Ge", 0.3321, 0.5005, 0.9022], ["Sm", 0.7253, 0.5563, 0.7069], ["Ge", 0.7314, 0.5438, 0.8424], ["Ge", 0.7152, 0.8047, 0.8356], ["O", 0.7601, 0.6859, 0.8216], ["Ge", 0.5264, 0.5389, 0.7523], ["O", 0.4818, 0.1746, 0.8088], ["O", 0.3564, 0.6742, 0.9631], ["O", 0.3344, 0.4195, 0.6498], ["Sm", 0.9047, 0.0545, 0.7009], ["O", 0.2061, 0.5383, 0.9144], ["O", 0.5353, 0.5941, 0.717], ["Ge", 0.5309, 0.703, 0.633], ["O", 0.5865, 0.3946, 0.9222], ["O", 0.3712, 0.3705, 0.7512], ["O", 0.3209, 0.4822, 0.8665], ["O", 0.6104, 0.0081, 0.7941], ["Ge", 0.2275, 0.3661, 0.7359], ["O", 0.2228, 0.874, 0.6183], ["O", 0.1679, 0.3736, 0.9633], ["O", 0.7017, 0.1202, 0.9167], ["Ge", 0.5688, 0.7453, 0.6978], ["O", 0.0577, 0.4074, 0.6662], ["O", 0.8081, 0.1283, 0.9624], ["Sm", 0.7967, 0.5001, 0.9353]]}, "structure_after_r2scan": {"lattice_angstrom": [[9.567, 5.524, 0.0], [-9.567, 5.524, 0.0], [0.0, 0.0, 48.434]], "sites_fractional": [["Ga", 0.0019, 0.5025, 0.5787], ["Ga", 0.173, 0.8376, 0.5804], ["Ga", 0.0019, 0.9998, 0.5799], ["Ga", 0.1543, 0.3248, 0.5812], ["Ga", 0.3368, 0.6674, 0.5775], ["Ga", 0.3409, 0.1782, 0.5798], ["Ga", 0.502, 0.5039, 0.5783], ["Ga", 0.6694, 0.8351, 0.5777], ["Ga", 0.5007, 0.0014, 0.578], ["Ga", 0.6718, 0.3391, 0.5782], ["Ga", 0.8341, 0.6667, 0.5798], ["Ga", 0.8302, 0.1675, 0.5772], ["N", 0.1708, 0.6705, 0.5665], ["N", 0.3359, 0.0073, 0.5665], ["N", 0.1684, 0.1671, 0.5667], ["N", 0.327, 0.494, 0.5672], ["N", 0.502, 0.835, 0.5647], ["N", 0.5047, 0.3399, 0.5655], ["N", 0.669, 0.6686, 0.5653], ["N", 0.8371, 0.0015, 0.5656], ["N", 0.6649, 0.1688, 0.5654], ["N", 0.8377, 0.5042, 0.5651], ["N", 0.0039, 0.8343, 0.5674], ["N", 0.9967, 0.3346, 0.5653], ["Ga", 0.1669, 0.6674, 0.5259], ["Ga", 0.3334, 0.0013, 0.526], ["Ga", 0.167, 0.1669, 0.5263], ["Ga", 0.3317, 0.4982, 0.5262], ["Ga", 0.5005, 0.8338, 0.525], ["Ga", 0.5005, 0.334, 0.5255], ["Ga", 0.6674, 0.6668, 0.5254], ["Ga", 0.8342, 0.9999, 0.5255], ["Ga", 0.6663, 0.1671, 0.5253], ["Ga", 0.834, 0.5008, 0.5255], ["Ga", 0.0005, 0.8334, 0.5264], ["Ga", 0.0001, 0.334, 0.5255], ["N", 0.0, 0.5, 0.5125], ["N", 0.1667, 0.8333, 0.5125], ["N", 0.0, 0.0, 0.5125], ["N", 0.1667, 0.3333, 0.5125], ["N", 0.3333, 0.6667, 0.5125], ["N", 0.3333, 0.1667, 0.5125], ["N", 0.5, 0.5, 0.5125], ["N", 0.6667, 0.8333, 0.5125], ["N", 0.5, 0.0, 0.5125], ["N", 0.6667, 0.3333, 0.5125], ["N", 0.8333, 0.6667, 0.5125], ["N", 0.8333, 0.1667, 0.5125], ["Ga", 0.0, 0.5, 0.472], ["Ga", 0.1667, 0.8333, 0.472], ["Ga", 0.0, 0.0, 0.472], ["Ga", 0.1667, 0.3333, 0.472], ["Ga", 0.3333, 0.6667, 0.472], ["Ga", 0.3333, 0.1667, 0.472], ["Ga", 0.5, 0.5, 0.472], ["Ga", 0.6667, 0.8333, 0.472], ["Ga", 0.5, 0.0, 0.472], ["Ga", 0.6667, 0.3333, 0.472], ["Ga", 0.8333, 0.6667, 0.472], ["Ga", 0.8333, 0.1667, 0.472], ["N", 0.1667, 0.6667, 0.4588], ["N", 0.3333, 1.0, 0.4588], ["N", 0.1667, 0.1667, 0.4588], ["N", 0.3333, 0.5, 0.4588], ["N", 0.5, 0.8333, 0.4588], ["N", 0.5, 0.3333, 0.4588], ["N", 0.6667, 0.6667, 0.4588], ["N", 0.8333, 1.0, 0.4588], ["N", 0.6667, 0.1667, 0.4588], ["N", 0.8333, 0.5, 0.4588], ["N", 0.0, 0.8333, 0.4588], ["N", 1.0, 0.3333, 0.4588], ["Ga", 0.1667, 0.6667, 0.4184], ["Ga", 0.3333, 1.0, 0.4184], ["Ga", 0.1667, 0.1667, 0.4184], ["Ga", 0.3333, 0.5, 0.4184], ["Ga", 0.5, 0.8333, 0.4184], ["Ga", 0.5, 0.3333, 0.4184], ["Ga", 0.6667, 0.6667, 0.4184], ["Ga", 0.8333, 1.0, 0.4184], ["Ga", 0.6667, 0.1667, 0.4184], ["Ga", 0.8333, 0.5, 0.4184], ["Ga", 0.0, 0.8333, 0.4184], ["Ga", 1.0, 0.3333, 0.4184], ["N", 0.0, 0.5, 0.4052], ["N", 0.1667, 0.8333, 0.4052], ["N", 0.0, 0.0, 0.4052], ["N", 0.1667, 0.3333, 0.4052], ["N", 0.3333, 0.6667, 0.4052], ["N", 0.3333, 0.1667, 0.4052], ["N", 0.5, 0.5, 0.4052], ["N", 0.6667, 0.8333, 0.4052], ["N", 0.5, 0.0, 0.4052], ["N", 0.6667, 0.3333, 0.4052], ["N", 0.8333, 0.6667, 0.4052], ["N", 0.8333, 0.1667, 0.4052], ["Ga", 0.0, 0.5, 0.3648], ["Ga", 0.1667, 0.8333, 0.3648], ["Ga", 0.0, 0.0, 0.3648], ["Ga", 0.1667, 0.3333, 0.3648], ["Ga", 0.3333, 0.6667, 0.3648], ["Ga", 0.3333, 0.1667, 0.3648], ["Ga", 0.5, 0.5, 0.3648], ["Ga", 0.6667, 0.8333, 0.3648], ["Ga", 0.5, 0.0, 0.3648], ["Ga", 0.6667, 0.3333, 0.3648], ["Ga", 0.8333, 0.6667, 0.3648], ["Ga", 0.8333, 0.1667, 0.3648], ["N", 0.1667, 0.6667, 0.3516], ["N", 0.3333, 1.0, 0.3516], ["N", 0.1667, 0.1667, 0.3516], ["N", 0.3333, 0.5, 0.3516], ["N", 0.5, 0.8333, 0.3516], ["N", 0.5, 0.3333, 0.3516], ["N", 0.6667, 0.6667, 0.3516], ["N", 0.8333, 1.0, 0.3516], ["N", 0.6667, 0.1667, 0.3516], ["N", 0.8333, 0.5, 0.3516], ["N", 0.0, 0.8333, 0.3516], ["N", 1.0, 0.3333, 0.3516], ["H", 0.3333, 1.0, 0.3305], ["H", 0.1667, 0.1667, 0.3305], ["H", 0.3333, 0.5, 0.3305], ["H", 0.5, 0.8333, 0.3305], ["H", 0.6667, 0.6667, 0.3305], ["H", 0.6667, 0.1667, 0.3305], ["H", 0.8333, 0.5, 0.3305], ["H", 0.0, 0.8333, 0.3305], ["H", 1.0, 0.3333, 0.3305], ["Ga", 0.9999, 0.4971, 0.999], ["Ga", 0.1628, 0.8322, 0.9985], ["Ga", 0.9992, 0.0, 0.0004], ["Ga", 0.165, 0.3377, 0.999], ["Ga", 0.3332, 0.665, 0.0001], ["Ga", 0.3335, 0.1685, 0.9985], ["Ga", 0.4978, 0.4974, 0.0019], ["Ga", 0.6652, 0.8311, 0.9994], ["Ga", 0.4945, 0.9948, 0.0009], ["Ga", 0.6685, 0.3277, 0.0012], ["Ga", 0.8313, 0.6648, 0.0032], ["Ga", 0.8334, 0.1612, 0.0018], ["N", 0.1658, 0.6663, 0.0121], ["N", 0.329, 0.9996, 0.0124], ["N", 0.1663, 0.1693, 0.012], ["N", 0.3329, 0.4988, 0.0142], ["N", 0.5, 0.8324, 0.0137], ["N", 0.5029, 0.3322, 0.013], ["N", 0.6638, 0.6646, 0.014], ["N", 0.8312, 0.995, 0.0136], ["N", 0.6656, 0.1612, 0.0139], ["N", 0.8332, 0.4967, 0.0134], ["N", 0.9993, 0.8335, 0.0143], ["N", 0.996, 0.3302, 0.0136], ["Ga", 0.1667, 0.667, 0.0528], ["Ga", 0.3322, 0.9999, 0.053], ["Ga", 0.1669, 0.1676, 0.0528], ["Ga", 0.3328, 0.4999, 0.0538], ["Ga", 0.5002, 0.8332, 0.0535], ["Ga", 0.5002, 0.333, 0.0535], ["Ga", 0.666, 0.6668, 0.054], ["Ga", 0.8328, 0.9987, 0.0537], ["Ga", 0.6665, 0.1656, 0.054], ["Ga", 0.8338, 0.4992, 0.0537], ["Ga", 0.0009, 0.8341, 0.0539], ["Ga", 0.9999, 0.3333, 0.0536], ["N", 0.0, 0.5, 0.0668], ["N", 0.1667, 0.8333, 0.0668], ["N", 0.0, 0.0, 0.0668], ["N", 0.1667, 0.3333, 0.0668], ["N", 0.3333, 0.6667, 0.0668], ["N", 0.3333, 0.1667, 0.0668], ["N", 0.5, 0.5, 0.0668], ["N", 0.6667, 0.8333, 0.0668], ["N", 0.5, 0.0, 0.0668], ["N", 0.6667, 0.3333, 0.0668], ["N", 0.8333, 0.6667, 0.0668], ["N", 0.8333, 0.1667, 0.0668], ["Ga", 0.0, 0.5, 0.1072], ["Ga", 0.1667, 0.8333, 0.1072], ["Ga", 0.0, 0.0, 0.1072], ["Ga", 0.1667, 0.3333, 0.1072], ["Ga", 0.3333, 0.6667, 0.1072], ["Ga", 0.3333, 0.1667, 0.1072], ["Ga", 0.5, 0.5, 0.1072], ["Ga", 0.6667, 0.8333, 0.1072], ["Ga", 0.5, 0.0, 0.1072], ["Ga", 0.6667, 0.3333, 0.1072], ["Ga", 0.8333, 0.6667, 0.1072], ["Ga", 0.8333, 0.1667, 0.1072], ["N", 0.1667, 0.6667, 0.1205], ["N", 0.3333, 1.0, 0.1205], ["N", 0.1667, 0.1667, 0.1205], ["N", 0.3333, 0.5, 0.1205], ["N", 0.5, 0.8333, 0.1205], ["N", 0.5, 0.3333, 0.1205], ["N", 0.6667, 0.6667, 0.1205], ["N", 0.8333, 1.0, 0.1205], ["N", 0.6667, 0.1667, 0.1205], ["N", 0.8333, 0.5, 0.1205], ["N", 0.0, 0.8333, 0.1205], ["N", 1.0, 0.3333, 0.1205], ["Ga", 0.1667, 0.6667, 0.1609], ["Ga", 0.3333, 1.0, 0.1609], ["Ga", 0.1667, 0.1667, 0.1609], ["Ga", 0.3333, 0.5, 0.1609], ["Ga", 0.5, 0.8333, 0.1609], ["Ga", 0.5, 0.3333, 0.1609], ["Ga", 0.6667, 0.6667, 0.1609], ["Ga", 0.8333, 1.0, 0.1609], ["Ga", 0.6667, 0.1667, 0.1609], ["Ga", 0.8333, 0.5, 0.1609], ["Ga", 0.0, 0.8333, 0.1609], ["Ga", 1.0, 0.3333, 0.1609], ["N", 0.0, 0.5, 0.1741], ["N", 0.1667, 0.8333, 0.1741], ["N", 0.0, 0.0, 0.1741], ["N", 0.1667, 0.3333, 0.1741], ["N", 0.3333, 0.6667, 0.1741], ["N", 0.3333, 0.1667, 0.1741], ["N", 0.5, 0.5, 0.1741], ["N", 0.6667, 0.8333, 0.1741], ["N", 0.5, 0.0, 0.1741], ["N", 0.6667, 0.3333, 0.1741], ["N", 0.8333, 0.6667, 0.1741], ["N", 0.8333, 0.1667, 0.1741], ["Ga", 0.0, 0.5, 0.2145], ["Ga", 0.1667, 0.8333, 0.2145], ["Ga", 0.0, 0.0, 0.2145], ["Ga", 0.1667, 0.3333, 0.2145], ["Ga", 0.3333, 0.6667, 0.2145], ["Ga", 0.3333, 0.1667, 0.2145], ["Ga", 0.5, 0.5, 0.2145], ["Ga", 0.6667, 0.8333, 0.2145], ["Ga", 0.5, 0.0, 0.2145], ["Ga", 0.6667, 0.3333, 0.2145], ["Ga", 0.8333, 0.6667, 0.2145], ["Ga", 0.8333, 0.1667, 0.2145], ["N", 0.1667, 0.6667, 0.2277], ["N", 0.3333, 1.0, 0.2277], ["N", 0.1667, 0.1667, 0.2277], ["N", 0.3333, 0.5, 0.2277], ["N", 0.5, 0.8333, 0.2277], ["N", 0.5, 0.3333, 0.2277], ["N", 0.6667, 0.6667, 0.2277], ["N", 0.8333, 1.0, 0.2277], ["N", 0.6667, 0.1667, 0.2277], ["N", 0.8333, 0.5, 0.2277], ["N", 0.0, 0.8333, 0.2277], ["N", 1.0, 0.3333, 0.2277], ["H", 0.3333, 1.0, 0.2488], ["H", 0.1667, 0.1667, 0.2488], ["H", 0.3333, 0.5, 0.2488], ["H", 0.5, 0.8333, 0.2488], ["H", 0.6667, 0.6667, 0.2488], ["H", 0.6667, 0.1667, 0.2488], ["H", 0.8333, 0.5, 0.2488], ["H", 0.0, 0.8333, 0.2488], ["H", 1.0, 0.3333, 0.2488], ["Ge", 0.8906, 0.8624, 0.8899], ["Ge", 0.8936, 0.3664, 0.8295], ["O", 0.0756, 0.9507, 0.6895], ["O", 0.0402, 0.1986, 0.7339], ["O", 0.3719, 0.4436, 0.8129], ["O", 0.7454, 0.0899, 0.7185], ["O", 0.2895, 0.2073, 0.8447], ["O", 0.2466, 0.4058, 0.7022], ["O", 0.6529, 0.8043, 0.9614], ["O", 0.8976, 0.1525, 0.7805], ["Ge", 0.4263, 0.3425, 0.9399], ["Ge", 0.8549, 0.1119, 0.926], ["O", 0.8272, 0.1885, 0.8331], ["Ge", 0.98, 0.8317, 0.9514], ["O", 0.3423, 0.9389, 0.6654], ["O", 0.4724, 0.0573, 0.7096], ["Ge", 0.6502, 0.1401, 0.9501], ["O", 0.499, 0.0075, 0.963], ["O", 0.3585, 0.217, 0.6179], ["O", 0.0229, 0.8992, 0.8655], ["O", 0.675, 0.3531, 0.6157], ["Ge", 0.4139, 0.6158, 0.8055], ["O", 0.9743, 0.978, 0.9624], ["O", 0.1798, 0.9956, 0.8021], ["O", 0.9251, 0.6949, 0.7193], ["O", 0.6267, 0.4618, 0.6583], ["O", 0.9964, 0.4492, 0.8], ["Ge", 0.1928, 0.9056, 0.7734], ["O", 0.2916, 0.9544, 0.8503], ["O", 0.8406, 0.6709, 0.9652], ["O", 0.4866, 0.6347, 0.9138], ["Ge", 0.5186, 0.0751, 0.7842], ["O", 0.9888, 0.5091, 0.6161], ["O", 0.4136, 0.2193, 0.6689], ["O", 0.8817, 0.353, 0.741], ["O", 0.7994, 0.1261, 0.6148], ["O", 0.5374, 0.7237, 0.83], ["Ge", 0.1239, 0.8198, 0.8576], ["O", 0.4437, 0.7834, 0.7092], ["O", 0.9183, 0.7715, 0.917], ["O", 0.0117, 0.4414, 0.8567], ["Ge", 0.7738, 0.5043, 0.6353], ["O", 0.554, 0.4374, 0.858], ["O", 0.0038, 0.0055, 0.6188], ["O", 0.7279, 0.7995, 0.7015], ["O", 0.8296, 0.6593, 0.6175], ["Ge", 0.0735, 0.4247, 0.939], ["O", 0.8062, 0.0282, 0.6574], ["O", 0.7338, 0.7767, 0.8716], ["Ge", 0.7812, 0.064, 0.8072], ["O", 0.1235, 0.9516, 0.7459], ["O", 0.6601, 0.8269, 0.6157], ["O", 0.0067, 0.2624, 0.9209], ["Ge", 0.3421, 0.8272, 0.6367], ["O", 0.6466, 0.1539, 0.6592], ["O", 0.8349, 0.5563, 0.8764], ["O", 0.5131, 0.851, 0.6541], ["O", 0.9379, 0.4523, 0.9123], ["Ge", 0.5397, 0.1789, 0.6818], ["Ge", 0.4964, 0.6681, 0.9493], ["Ge", 0.713, 0.2174, 0.7303], ["O", 0.3037, 0.3378, 0.9166], ["O", 0.1544, 0.4266, 0.7597], ["Ge", 0.1735, 0.3476, 0.6698], ["O", 0.1259, 0.7165, 0.8847], ["O", 0.8727, 0.9916, 0.9065], ["O", 0.4914, 0.5041, 0.9624], ["Ge", 0.9779, 0.2913, 0.7577], ["O", 0.208, 0.7959, 0.7147], ["O", 0.3667, 0.9457, 0.7689], ["Ge", 0.3867, 0.3893, 0.8461], ["O", 0.1333, 0.8365, 0.961], ["O", 0.0558, 0.6934, 0.8308], ["O", 0.0789, 0.2808, 0.6163], ["O", 0.6888, 0.3063, 0.9627], ["O", 0.9851, 0.4858, 0.9611], ["O", 0.7511, 0.3927, 0.8284], ["Ge", 0.3686, 0.882, 0.6991], ["Ge", 0.9524, 0.1248, 0.633], ["O", 0.0675, 0.1626, 0.6654], ["O", 0.3506, 0.2002, 0.9615], ["Ge", 0.1167, 0.6312, 0.8033], ["Ge", 0.6517, 0.0197, 0.6397], ["Ge", 0.0791, 0.8445, 0.7159], ["O", 0.6574, 0.5065, 0.7518], ["O", 0.4991, 0.9833, 0.6161], ["Ge", 0.4555, 0.3648, 0.6416], ["O", 0.4858, 0.6371, 0.7724], ["O", 0.8148, 0.935, 0.819], ["Ge", 0.313, 0.0846, 0.8267], ["O", 0.6658, 0.3087, 0.7052], ["O", 0.2854, 0.6619, 0.8091], ["Sm", 0.1952, 0.0282, 0.6493], ["O", 0.363, 0.6849, 0.6163], ["O", 0.5093, 0.5274, 0.6168], ["O", 0.6223, 0.2028, 0.7609], ["O", 0.514, 0.6291, 0.666], ["Ge", 0.0471, 0.5381, 0.6501], ["O", 0.1038, 0.7222, 0.7754], ["O", 0.8935, 0.5353, 0.663], ["O", 0.2114, 0.6784, 0.6575], ["Ge", 0.9929, 0.5421, 0.8819], ["Ge", 0.3248, 0.4922, 0.9024], ["Sm", 0.7217, 0.5508, 0.7071], ["Ge", 0.726, 0.5133, 0.8467], ["Ge", 0.7119, 0.7748, 0.8356], ["O", 0.7584, 0.6523, 0.8245], ["Ge", 0.5089, 0.5149, 0.7529], ["O", 0.4769, 0.1556, 0.8111], ["O", 0.3562, 0.6753, 0.9628], ["O", 0.3146, 0.3916, 0.6492], ["Sm", 0.889, 0.0235, 0.7011], ["O", 0.1975, 0.5306, 0.9131], ["O", 0.51, 0.5684, 0.7179], ["Ge", 0.5172, 0.6901, 0.6329], ["O", 0.5708, 0.3767, 0.9212], ["O", 0.3554, 0.3455, 0.7512], ["O", 0.3177, 0.4693, 0.8668], ["O", 0.6073, 0.9918, 0.7971], ["Ge", 0.214, 0.345, 0.7358], ["O", 0.2142, 0.861, 0.6183], ["O", 0.1681, 0.3847, 0.9634], ["O", 0.7012, 0.1197, 0.9167], ["Ge", 0.5477, 0.7167, 0.6978], ["O", 0.0451, 0.394, 0.6658], ["O", 0.8026, 0.1256, 0.9627], ["Sm", 0.7881, 0.5036, 0.932]]}, "definitions": "The barrier for holes is the channel's valence edge less the insulator's, and that for electrons is the insulator's conduction edge less the channel's. By our own rule, the glass's valence edge passes over one filled level for every 20 anions, which in oxides usually puts it 0.2 to 0.7 eV under the highest, and with nitrogen can put it further. Its conduction edge passes over up to as many empty levels that are spread over fewer than ten atoms.", "run_times": ["r²SCAN and HSE06 on the channel's crystal in our DFT code (4 atoms): 11 s on 16 vCPUs (Intel Xeon).", "melt, quench and vibrations of the glass with PET-MAD, 6 runs (112 atoms): 1,906 to 2,384 s each on 4 vCPUs (AMD EPYC).", "r²SCAN relaxation of the glass in our DFT code, 6 runs (112 atoms): 360 to 1,316 s each on 16 vCPUs (Intel Xeon).", "levels of the glass in our DFT code, once with HSE06 and twice with dielectric-dependent PBE0, 6 runs (112 atoms): 482 to 1,051 s each on 16 vCPUs (AMD EPYC, Intel Xeon).", "melt and quench of the insulator on the channel with PET-MAD, 10 runs (295 atoms): 1,240 to 2,036 s each on 16 vCPUs (AMD EPYC).", "r²SCAN relaxation of the stack in our DFT code, 10 runs (385 atoms): 496 to 1,455 s each on 16 vCPUs (Intel Xeon)."]}